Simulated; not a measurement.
{"formula": "Sc2CoNi2", "space_group": "Immm", "property": "magnetic ground state among collinear orders", "method": {"name": "r²SCAN", "program": "dft", "known_error": "On metals of V to Ni other than oxides and halides in our tests, it told rightly whether a magnet has a net moment or is an antiferromagnet in 82 of 96, made strong magnets' net moments 14% too large on average, and gave moments to 13 of 22 that have no magnetic order. Its competing phases and elements may have used any of our builds. Put on one zero, their energies agreed within 0.13 meV per atom in nine of ten, but about one magnetic run in fifty ended in another state."}, "notes": ["The moments are spins alone, and a site's is that within a sphere whose radius is about 0.4 of its atom's shortest bond.", "r²SCAN puts the magnetic metals Cr, Fe and Co too low in energy beside many of their compounds, so one that has been made can seem unstable, most of all where that element is among its competing phases.", "Plain r²SCAN's moments in the antiferromagnetic metals that we tested were about right where the measured ones are large, but 1 to 2 μB too high where those are about 2 μB or less. Plain r²SCAN also gives moments, small or large, to many metals that have no magnetic order."], "caution": "Some of these results are doubtful; see the notes after them.", "values": {"magnetic_order": "antiferromagnetic", "kind_of_order_is_decided_in_this_method": true, "net_moment_μB_per_formula_unit": 0.0, "site_moments_μB": {"Sc": [0.16, -0.16, 0.09, -0.09], "Co": [1.81, -1.81], "Ni": [0.35, -0.35]}, "list_of_orders": [{"order": "the ground state's order (spins opposed in none of the Co–Co pairs at 3.97 Å, none at 4.90 Å and half at 5.03 Å)", "energy_meV_per_magnetic_atom": -9.5}, {"order": "spins opposed in none of the Co–Co pairs at 3.97 Å, none at 4.90 Å and all at 5.03 Å", "energy_meV_per_magnetic_atom": -0.6}, {"order": "parallel spins", "energy_meV_per_magnetic_atom": 0}, {"order": "spins opposed in none of the Co–Co pairs at 3.97 Å, half at 4.90 Å and 1/4 at 5.03 Å", "energy_meV_per_magnetic_atom": 10.1}, {"order": "spins opposed in all of the Co–Co pairs at 3.97 Å, none at 4.90 Å and half at 5.03 Å", "energy_meV_per_magnetic_atom": 136}]}, "structure": {"cell": {"a": 4.002, "b": 4.891, "c": 7.793}, "sites": [["Sc", "4i", 0, 0, 0.3028], ["Co", "2b", 0, 0.5, 0.5], ["Ni", "4g", 0, 0.2562, 0]], "relaxed_in": "r²SCAN", "starting_structure": "a calculated one from the Alexandria database"}, "ground_state": {"method": "r²SCAN", "program": "dft", "energy_above_hull_meV_per_atom": 85}, "notes_on_the_results": {"notes": ["By their coarse meshes of k-points, the list's energies can be several meV off.", "Spins are parallel out to 4.89 Å, and opposed in half of the Co–Co pairs at 5.02 Å and in none at 6.32 Å. The spins form (001) layers 3.9 Å apart, two up and two down.", "This is the lowest state found from nine collinear starts. The list's distances and energies, per Co, are from rougher runs with fewer k-points, on the structure relaxed from parallel spins. With the two compared states relaxed and with the full k-points, this state lies 10.3 meV per Co below parallel spins. The list leaves out further states, from +20 up."]}}